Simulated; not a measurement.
{"formula": "La2Ag3", "space_group": "Fdd2", "property": "relaxed structure and formation energy", "method": {"name": "r²SCAN", "program": "dft", "known_error": "On alloys and other crystals with few anions or none in our tests, it missed measured formation enthalpies by 0.05 eV per atom and volumes by 1.5% on average. Its competing phases and elements may have used any of our builds. Put on one zero, their energies agreed within 0.13 meV per atom in nine of ten, but about one magnetic run in fifty ended in another state."}, "notes": ["A learned potential took the relaxation's first steps, and DFT finished it. No distortion of lower symmetry was looked for, except any that an order of spins or orbitals brings, so the crystal may be unstable against one.", "The hull is built from a list of measured and predicted phases of these elements, in the same method. Most of those were relaxed by a learned potential and then loosely by DFT, which in a few left the potential's cell as it was.", "In our tests the cohesive energies of 22 transition metals missed by 0.4 eV per atom on average, and a compound carries its elements' errors in proportion.", "The states at the Fermi level are averaged over about 0.1 eV.", "A label such as Ag1 counts that element's sites, in the structure's order.", "The formation energy is relative to double hcp La and fcc Ag."], "structure": {"cell": {"a": 10.129, "b": 17.052, "c": 5.943}, "sites": [["La", "16b", 0.0785, 0.1993, 0], ["Ag", "8a", 0, 0, 0.1975], ["Ag", "16b", 0.0733, 0.1238, 0.5065]], "relaxed_in": "r²SCAN", "before_relaxation": {"source": "a calculated one from the Alexandria database", "space_group": "Fdd2", "cell": {"a": 10.62, "b": 16.208, "c": 6.076}, "sites": [["La", "16b", 0.0783, 0.1968, 0], ["Ag", "8a", 0, 0, 0.178], ["Ag", "16b", 0.072, 0.1222, 0.5066]]}}, "values": {"formation_energy_eV_per_atom": -0.215, "energy_above_hull_meV_per_atom": 72, "cohesive_energy_eV_per_atom": 3.51, "band_gap_eV": 0.0, "states_at_fermi_level_per_eV_per_atom": 1.04, "unenhanced_sommerfeld_coefficient_mJ_per_K2_per_mol_of_atoms": 2.44, "density_g_per_cm3": 7.78, "volume_Å3_per_atom": 25.66, "magnetic_order": "none", "dimensions_of_bonding": 3, "is_polar": true, "nearest_neighbours_Å": {"Ag–Ag": 2.82, "La–Ag": 3.13}, "neighbours": {"La": "10 Ag at 3.13 to 3.81 Å and 5 La (2 at 3.79 and 3 at 3.88 Å)", "Ag1": "4 Ag (2 at 2.82 and 2 at 2.89 Å) and 6 La (2 at 3.29, 2 at 3.45 and 2 at 3.68 Å)", "Ag2": "4 Ag (1 at 2.82, 1 at 2.89 and 2 at 2.94 Å) and 6 La at 3.13 to 3.46 Å"}, "lowest_mixture_of_other_formulas": [{"formula": "LaAg2", "space_group": "Imma", "share_of_atoms": 0.6, "formation_energy_eV_per_atom": -0.3, "structure_is_from": "the Materials Project"}, {"formula": "LaAg", "space_group": "Pnma", "share_of_atoms": 0.4, "formation_energy_eV_per_atom": -0.268, "structure_is_by_analogy": true}], "energy_above_that_mixture_meV_per_atom": 72}, "notes_on_the_results": {"notes": ["Another structure of this formula, one from Alexandria in space group Cmcm, lies 53 meV per atom below the crystal. That structure has a formation energy of −0.269 eV per atom and 26.3 Å³ per atom, and is listed with 10 atoms in its primitive cell. On its own mesh of k-points, that structure's gap is zero in r²SCAN.", "No lower state came from starting with parallel or opposed spins."]}, "run_times": {"relaxation_and_ground_state": ["The learned potential PET-MAD, first guess at the structure, which DFT may not use (10 atoms): 10 s on 4 vCPUs (Intel Xeon).", "r²SCAN single point, 7 runs (10 atoms): from 20 s (120 k-points, light settings) to 82 s (375 k-points) on 4 vCPUs (Intel Xeon), summing to 6.0 min.", "r²SCAN single point, 5 runs (spin-polarised, light settings): from 22 s (10 atoms, 135 k-points) to 67 s (20 atoms, 60 k-points) on 16 vCPUs (Intel Xeon), summing to 3.1 min.", "r²SCAN relaxation (10 atoms, 189 k-points, 7 steps): 49 s on 16 vCPUs (Intel Xeon).", "r²SCAN single point with band energies (10 atoms, 192 k-points, bands at 162 k-points): 45 s on 16 vCPUs (Intel Xeon).", "Together these used 1.7 vCPU-hours."]}}